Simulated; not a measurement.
{"formula": "RhIrP", "space_group": "F-43m", "property": "optical response and colour of a metal", "method": {"name": "r²SCAN", "program": "dft", "known_error": "In our tests on 21 metals, its reflectance near 633 nm missed the measured one by 4 percentage points in the median, but by 19 to 28 in copper, TiN and AuAl₂, and in an earlier test by 38 in VN."}, "notes": ["The spectrum is that of independent particles, without local fields or spin–orbit coupling. The free electrons' damping isn't calculated, but taken as 0.1 eV. The transitions between bands are smeared by 0.1 eV, and their lifetimes, which would smooth peaks and dips, are left out.", "A reflectance is a flat surface's at normal incidence, and the colour is that of its mirror reflection in daylight. They and ε are means over polarisations. The film is free-standing and has that mean ε, and the sunlight is AM1.5G. The sphere is far smaller than the wavelength, and a value for a range is a mean over photon energy. The dip is the lowest clear local minimum from 390 to 750 nm, and its place is only rough.", "The lowest plasmon is taken as the first energy at which ε₁ rises through zero with an ε₂ under 2, or under 5 if that zero is sharp. The strongest peak of energy loss can lie far higher. Over 8 eV ε₁ often grazes zero, so the plasmon can be many eV wide, and another zero could have counted. Its energy hasn't been tested against measurement."], "values": {"unscreened_plasma_energy_of_free_electrons_eV": 7.4, "lowest_plasmon_eV": 22.04, "interband_onset_eV": null, "reflectance_percent": {"450 nm": 52, "550 nm": 47, "633 nm": 45, "650 nm": 45}, "permittivity_at_633_nm": {"ε1": 1.9, "ε2": 14}, "dip_in_reflectance": {"wavelength_nm": 660, "reflectance_percent": 44}, "interband_ε2": {"0.5 eV": 22, "0.75 eV": 14, "1 eV": 11, "1.25 eV": 8.8, "1.5 eV": 8.9, "2 eV": 13, "3 eV": 13, "5 eV": 7.2}, "colour_CIELAB": {"L*": 74, "a*": 1, "b*": -5, "C*": 5}, "sunlight_absorbed_by_an_opaque_piece_percent": 38, "daylight_through_a_10_nm_film_percent": 29, "absorption_of_a_small_sphere_in_water_um2_per_um3": {"400 to 700 nm": 17, "700 to 1350 nm": 7.8}, "mean_interband_ε2_from_800_to_2500_nm": 12}, "structure": {"cell": {"a": 5.526}, "sites": [["Rh", "4a", 0, 0, 0], ["Ir", "4b", 0.5, 0.5, 0.5], ["P", "4c", 0.25, 0.25, 0.25]], "relaxed_in": "r²SCAN", "starting_structure": "a calculated one from the Alexandria database"}, "ground_state": {"method": "r²SCAN", "program": "dft", "energy_above_hull_meV_per_atom": 0, "magnetic_order": "none"}, "notes_on_the_results": {"notes": ["The mean ε₁ first rises through zero at 1.81 eV, but with an ε₂ of 12 that is too damped to count as a plasmon. The lowest zero that is sharp, or has little loss, is the plasmon at 22.04 eV.", "Up to 8 eV, the mean ε₂ of the transitions between bands has local peaks of 23 at 0.5 eV, 17 at 2.6 eV, 13 at 4.2 eV and 12 at 5.6 eV. It is already over 1 at 0.3 eV, the lowest energy that is looked at, so no onset is given. A clear window, in which it stays under 1 just above the plasmon, is looked for only where the plasmon lies under 5 eV.", "Between 0.5 and 5 eV, a small sphere of it in water absorbs with its most prominent peak at 3.30 eV, where its cross-section for each volume is 43 μm² per μm³ and ε is −1.2 + 7.5i. The sphere's plasmon needs ε₁ near −3.5 and a small ε₂."]}, "run_times": {"this_property": ["r²SCAN single point with independent-particle optics (3 atoms, 11×11×11 k-mesh, 24 empty bands, k·p interpolation between the k-points): 35 s on 4 vCPUs (AMD EPYC)."]}}